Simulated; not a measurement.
{"property": "capture of carriers at a defect's level", "host": "bixbyite In₂O₃", "formula": "In2O3", "space_group": "Ia-3", "defect": "N on a site of O next to a vacancy of O", "symbol": "N_O–v_O", "level": "(+2/+1)", "method": "Every value is calculated by DFT, and not measured, in our plane-wave PAW DFT code. Each is under its method's name: the screened hybrid HSE06; DD-r²SCAN, which is r²SCAN with a share of 1/ε∞ = 0.232 of unscreened exact exchange; the middle-range hybrid HISS; or plain r²SCAN, whose gap is too narrow. The cell has 160 sites, on r²SCAN's lattice, with one mean-value k-point and smooth cutoffs centred on 510 eV (HSE06 and HISS) and 540 eV (DD-r²SCAN and r²SCAN). Each charge's start came from a search of many sites, shapes and spins in r²SCAN and HSE06, on an earlier build. HSE06 relaxed those starts. To find two states that a downhill path joins, one charge's structure is then given the other charge and relaxed. Each method relaxed both states at those spins, and followed each along the line through the minima, with closed shells kept unpolarised. Lower electronic states were searched for at both minima's structures, and not at the other points. The points take a looser SCF tolerance than the default, which moved a test's energy by under 0.2 meV. Where the carrier leaves its orbital on the defect, the difference of the two curves is extended as a straight line. Levels have Kumagai and Oba's correction (Phys. Rev. B 89, 195205), and count from that method's own band edges. The ions beyond the cell are added, as a second vibration that a point charge displaces, to the relaxation energies, Huang–Rhys factors, light, barriers and cross-sections. Cross-sections follow Alkauskas, Yan and Van de Walle (Phys. Rev. B 90, 075202), on each method's anharmonic curves. All take HSE06's electron–phonon coupling with the bands within 26 meV of the edge, uncorrected for the cell's charge, and a point charge's Sommerfeld factor at HSE06's harmonic mean mass. That analysis is by our own code. There is no spin–orbit coupling, dispersion term, vibrational entropy or narrowing of the gap by vibrations.", "lab_check": {"result": "This kind missed most of the marks that were set before it was compared with measurements. Only its levels passed. The figures are HSE06's, mostly for Si, Ge and GaN, and no gate oxide or silicon nitride was checked.", "levels": "Passed in HSE06 and DD-r²SCAN, and missed in the other two. 55 of 57 were found, and missed by 0.13 eV on average (10% of the gap), and by up to 0.67. DD-r²SCAN's missed by 0.13, HISS's by 0.18 and r²SCAN's by 0.28. Differences within a host missed by 0.14 eV, which is 90% of their mean size, though those over 0.2 eV had the right sign in 93% of pairs. The only three in oxides (Ga₂O₃ and ZnO) were all about 0.4 eV too shallow (34 to 71% of their depth). HSE06's gaps of GaN and AlN are 8% too narrow, and the other hybrids' 5 to 16% too wide. Oxides' gaps may be further off.", "relaxation_energies": "Missed. 20 were too large by 0.17 eV on average (53% of the measured mean), as an offset and not a factor, and the other hybrids' were larger still. In GaN about 0.07 eV of that comes from how the measured ones are defined. Changes within a host were good to 28%, and those over 0.1 eV had the right sign in 96% of pairs. Ten phonon energies were 37% too low, largely as they leave out the ions beyond the cell.", "light": "Missed. All 16 energies were too low, by 0.45 eV on average (17%; DD-r²SCAN's missed by 12% and HISS's by 11%) and by up to 1.3 in ZnO, though changes over 0.2 eV within a host all had the right sign. Ten widths in GaN were within 11% on average, but their order was unreliable.", "cross_sections": "Missed badly. 30 of 44 got a value. The 16 that release under three times their relaxation energy were off by a median factor of 10, and by up to 10⁵. The other 14 were off by a median factor of about 6,000, and by up to 10¹⁰ or more, nearly all too low, as were all 7 at attractive centres.", "barriers": "Missed. The cross-sections' own had a value for only 11, which missed by 0.02 eV on average, or as much as their size. Of the 16 classical barriers on the curves, 8 were under 0.1 eV, and the rest were 0.12 to 2.3 eV. So a high barrier or a small cross-section here doesn't show that the real capture is slow."}, "known_error": "A random sample, of 69 levels of 25 defects, was repeated in HSE06 in a cell about twice as large, at one k-point. In gaps over 2 eV the levels moved by 0.3% of the gap on average, the relaxation energies by 1.5% of their mean and the barriers by 5% of theirs. In narrower gaps those were 1.3%, 7% and 27%, the last mostly in a few cases. Cross-sections typically moved under twofold, but at worst by over 10⁵ (in Ge). By the later, fuller set of those repeats, about one in nine distances between the minima, and one in seven Huang–Rhys factors, moved by 10% or more. Searching 26 crossings in all coordinates changed their barriers by about 20% of their mean, and lowered 5 by over 0.1 eV. In a small cell, VASP's HSE06 repeated 172 sums of the two relaxation energies to 0.3% of their mean in the wider gaps, and to 0.5% in the narrower. In one more it ended in another electronic state, and was 55% higher. A barrier that rests on an extended curve is rough. Searching 61 defects again, with three times the random moves, found a lower state at 7 of their 183 stable charges (4%).", "definitions": "Q is the mass-weighted distance along the straight line from the higher charge's minimum (x = 0) to the lower's (x = 1). A charge's relaxation energy is its energy at the other's structure above its own minimum. Its phonon energy is from the cell's curvature along Q about that minimum, and its Huang–Rhys factor counts the phonons in its relaxation. A barrier on the curves is the least classical energy at which the two states meet, with the carrier at its band's edge. Tunnelling or a crossing off the line can make a real activation energy far lower, and a repulsive centre's field adds to it. Marcus's is (released − λ)²/4λ, for the mean relaxation energy λ, where the two are within twofold. A capture is inverted if it releases more than the final charge's relaxation energy. Light's energies are vertical ones, between the level and that band's edge. They're given where they lie in the gap and both charges keep the carrier on the defect, and don't show that it glows. A width is at half height, for a Gaussian. It takes one vibration along the line for all those in the cell, and so is narrower than they would give wherever soft and stiff ones both take part. A cross-section is for direct capture by many phonons alone, into one final structure, and is the coefficient over √(3kT/m), with the density-of-states mass. It leaves out capture through excited or hydrogen-like states, other vibrations, Auger capture and light, so a real one can be far larger. The carrier is taken to be in its band, though many oxides trap holes by themselves. A host's atom between the sites, with an empty site beside it, has sometimes just swung aside by about 1 Å, with its bonds whole. A small v is a vacancy.", "notes_with_values_in_HSE06_unless_they_name_another_method": ["In this host HSE06 traps a hole with no defect, about 0.12 eV from its band's edge. So a defect binds one only by as much as its level is deeper than that.", "Some of these results are doubtful; see the notes after them."], "band_gap_eV": {"HSE06": 2.6, "DD-r²SCAN": 3.52, "HISS": 3.55, "r²SCAN": 1.67}, "level_above_valence_band_eV": {"HSE06": 0.86, "DD-r²SCAN": 1.46, "HISS": 1.48, "r²SCAN": 0.23}, "distance_between_the_minima_u½Å": {"HSE06": 3.29, "DD-r²SCAN": 3.54, "HISS": 3.84, "r²SCAN": 2.41}, "longest_move_of_an_atom_Å": {"HSE06": 0.28, "DD-r²SCAN": 0.32, "HISS": 0.36, "r²SCAN": 0.15}, "part_of_each_relaxation_energy_from_ions_beyond_the_cell_eV": 0.22, "states": [{"charge": 2, "net_spin_μB": 1, "structure_in_HSE06": "One N lies 0.49 Å from a 4-fold site of O, with 4 In at 2.10 to 2.66 Å. A 4-fold site of O is empty, 2.36 Å from the N.", "relaxation_is_a_rough_one_from_an_extended_curve_in": "r²SCAN", "relaxation_energy_eV": {"HSE06": 0.83, "DD-r²SCAN": 0.96, "HISS": 1.1, "r²SCAN": 0.59}, "phonon_energy_meV": {"HSE06": 22, "DD-r²SCAN": 22, "HISS": 22, "r²SCAN": 24}, "Huang_Rhys_factor": {"HSE06": 31.0, "DD-r²SCAN": 37.0, "HISS": 43.0, "r²SCAN": 19.0}}, {"charge": 1, "net_spin_μB": 0, "structure_in_HSE06": "One N lies on a 4-fold site of O, with 4 In at 2.09 to 2.23 Å. A 4-fold site of O is empty, 2.58 Å from the N.", "relaxation_energy_eV": {"HSE06": 1.13, "DD-r²SCAN": 1.23, "HISS": 1.35, "r²SCAN": 0.81}, "phonon_energy_meV": {"HSE06": 31, "DD-r²SCAN": 31, "HISS": 32, "r²SCAN": 31}, "Huang_Rhys_factor": {"HSE06": 32.0, "DD-r²SCAN": 35.0, "HISS": 39.0, "r²SCAN": 22.0}}], "electron_capture": {"reaction": "N_O–v_O(+2) + e⁻ → N_O–v_O(+1)", "centre": "attractive", "energy_released_eV": {"HSE06": 1.74, "DD-r²SCAN": 2.06, "HISS": 2.07, "r²SCAN": 1.44}, "barrier_on_the_curves_eV": {"HSE06": 0.08}, "Marcus's_barrier_eV": {"HSE06": 0.15, "DD-r²SCAN": 0.21, "HISS": 0.14, "r²SCAN": 0.2}, "emitted_light_eV": {"HSE06": 0.61, "DD-r²SCAN": 0.83, "HISS": 0.72, "r²SCAN": 0.63}, "its_width_at_0_K_eV": {"HSE06": 0.46, "DD-r²SCAN": 0.46, "HISS": 0.46, "r²SCAN": 0.43}, "absorbed_light_that_frees_the_carrier_eV": {"HSE06": 2.58, "DD-r²SCAN": 3.03, "HISS": 3.17}, "doubts_on_the_cross_section": "An attractive centre often captures much faster through its hydrogen-like states.", "direct_multiphonon_cross_section_at_300_K_cm²": {"HSE06": 4e-16, "DD-r²SCAN": 5.8e-17, "HISS": 2e-16, "r²SCAN": 1.5e-16}, "its_range_among_the_hybrids_in_decades": 0.8, "in_HSE06": {"coupling_eV_per_u½Å": 0.0043, "coupling_taken_at": "N_O–v_O(+1)", "Sommerfeld_factor_at_300_K": 14.0, "coefficient_at_300_K_cm³_per_s": 1e-08, "cross_section_cm²": {"150 K": 3e-16, "450 K": 4.8e-16}, "its_activation_energy_near_300_K_eV": 0.01}}, "hole_capture": {"reaction": "N_O–v_O(+1) + h⁺ → N_O–v_O(+2)", "centre": "repulsive", "energy_released_eV": {"HSE06": 0.86, "DD-r²SCAN": 1.46, "HISS": 1.48, "r²SCAN": 0.23}, "barrier_on_the_curves_eV": {"HSE06": 0.0, "HISS": 0.06, "r²SCAN": 0.07}, "Marcus's_barrier_eV": {"HSE06": 0.0, "DD-r²SCAN": 0.03, "HISS": 0.01, "r²SCAN": 0.08}, "emitted_light_eV": {"DD-r²SCAN": 0.49, "HISS": 0.38}, "its_width_at_0_K_eV": {"DD-r²SCAN": 0.39}, "absorbed_light_that_frees_the_carrier_eV": {"HSE06": 1.99, "DD-r²SCAN": 2.69, "HISS": 2.83, "r²SCAN": 1.03}, "doubts_on_the_cross_section": "A point charge overstates the repulsion of so heavy or weakly screened a carrier.", "direct_multiphonon_cross_section_at_300_K_cm²": {"HSE06": 2.2e-19, "DD-r²SCAN": 1.4e-20, "HISS": 5.9e-20, "r²SCAN": 7.9e-21}, "its_range_among_the_hybrids_in_decades": 1.2, "in_HSE06": {"coupling_eV_per_u½Å": 0.028, "coupling_taken_at": "N_O–v_O(+2)", "Sommerfeld_factor_at_300_K": 3.1e-06, "coefficient_at_300_K_cm³_per_s": 1.1e-12, "cross_section_cm²": {"150 K": 5.3e-21, "450 K": 1.1e-18}, "its_activation_energy_near_300_K_eV": 0.12}}, "agreement_between_methods": {"the_level_lies": {"in the gap's lower half": "HSE06, DD-r²SCAN, HISS and r²SCAN"}, "the_lower_barrier_on_the_curves_is": {"the hole's": "HSE06 and HISS", "neither, within 0.05 eV or both too high": "DD-r²SCAN and r²SCAN"}, "the_electron's_capture_is": {"inverted": "HSE06, DD-r²SCAN, HISS and r²SCAN"}, "the_hole's_capture_is": {"inverted": "HSE06, DD-r²SCAN and HISS", "not inverted": "r²SCAN"}, "range_of_λ_among_the_hybrids_as_percent_of_its_mean": 22}, "atoms_in_HSE06": {"orbital_that_takes_the_carrier": "By Löwdin's projections at x = 0.5 and one k-point, which can make like atoms differ, it has 61% on N1 (mostly p), 6% on O3 (mostly p) and 5% on O7 (mostly p), and 2% on the half of the atoms that is furthest from the defect.", "bonds_and_near_distances_that_change_most_Å_from_+2_to_+1": ["In6–N1 2.660 → 2.227", "In1–In2 3.731 → 3.578", "In3–N1 2.276 → 2.179", "In6–O8 2.122 → 2.216", "In6–O7 2.157 → 2.226", "In6–O6 2.150 → 2.213", "In7–O6 2.164 → 2.102", "In1–In5 4.271 → 4.245", "In4–In2 3.571 → 3.592"], "shortest_distances_between_a_vacancy's_neighbours_Å": ["In–In 3.57 → 3.59 (3.36 in the perfect crystal)", "In–In 3.73 → 3.58 (3.37 in the perfect crystal)", "In–In 3.66 → 3.68 (3.37 in the perfect crystal)", "In–In 3.72 → 3.71 (3.36 in the perfect crystal)", "In–In 4.21 → 4.20 (3.84 in the perfect crystal)", "In–In 4.27 → 4.24 (3.86 in the perfect crystal)"], "columns": "atom | place at x = 0, in Å from the defect's middle | move to x = 1, in Å | moments at x = 0 and 1, in μB | Bader charges likewise", "nearest_atoms": ["N1 | -1.15 -0.27 -0.02 | -0.24 0.12 0.10 | 0.74 0.00 | -1.15 -1.51", "In1 | -0.49 1.33 -1.21 | -0.04 -0.04 0.04 | 0.01 0.00 | 1.83 1.79", "In2 | -0.02 -1.09 1.58 | -0.10 0.06 -0.07 | 0.02 0.00 | 1.87 1.84", "In3 | -2.58 -1.30 -1.46 | 0.05 0.02 0.06 | 0.02 0.00 | 1.94 1.91", "In4 | 2.64 1.29 1.60 | -0.02 -0.01 0.01 | 0.00 0.00 | 1.92 1.91", "In5 | 2.67 -1.51 -0.85 | -0.02 0.01 0.01 | 0.00 0.00 | 1.92 1.91", "O1 | 3.73 -0.14 0.46 | 0.00 0.00 0.00 | 0.00 0.00 | -1.30 -1.30", "In6 | -2.60 1.33 1.54 | 0.06 -0.12 -0.12 | 0.03 0.00 | 1.94 1.92", "O2 | 1.18 -2.39 0.43 | -0.03 0.02 0.00 | 0.01 0.00 | -1.30 -1.31", "O3 | -1.20 -0.10 -2.75 | 0.01 0.01 -0.05 | 0.04 0.00 | -1.30 -1.32", "O4 | 1.53 -0.17 2.70 | -0.03 -0.01 -0.03 | 0.00 0.00 | -1.29 -1.30", "O5 | 1.18 2.12 -2.10 | -0.02 -0.02 0.01 | 0.00 0.00 | -1.31 -1.31", "O6 | -1.18 2.56 0.49 | 0.02 0.10 -0.01 | 0.03 0.00 | -1.30 -1.31", "O7 | -1.25 0.26 2.84 | 0.00 -0.03 0.12 | 0.04 0.00 | -1.29 -1.32", "In7 | -0.04 4.13 1.44 | 0.00 0.02 0.00 | 0.00 0.00 | 1.98 1.97", "O8 | -3.58 2.70 2.82 | 0.05 -0.06 -0.04 | 0.00 0.00 | -1.31 -1.31"]}, "curves_in_HSE06": {"columns": "x | Q in u½Å | the cell's energy in eV above its own minimum, of N_O–v_O(+2) | of N_O–v_O(+1). Brackets mark a point that the curve leaves out, as one charge's electrons are changing their state there or before it, and a dash one that wasn't obtained.", "points": ["-2.03 | -6.67 | 2.596 | (5.424)", "-1.48 | -4.88 | 1.398 | (4.043)", "-0.97 | -3.20 | 0.600 | 2.844", "-0.47 | -1.56 | 0.142 | 1.766", "0.00 | 0.00 | 0.000 | 0.911", "0.25 | 0.82 | 0.039 | 0.549", "0.50 | 1.64 | 0.155 | 0.263", "0.75 | 2.47 | 0.346 | 0.071", "1.00 | 3.29 | 0.611 | 0.000", "1.36 | 4.47 | 1.149 | 0.186", "1.63 | 5.35 | (1.760) | 0.646", "1.88 | 6.18 | – | 1.454", "2.11 | 6.95 | – | 2.665"]}, "host_crystal": {"primitive_cell_Å": ["5.0785 5.0785 5.0785", "5.0785 -5.0785 -5.0785", "-5.0785 5.0785 -5.0785"], "supercell_matrix": [[-1, 1, 0], [-1, -1, -2], [-1, -2, -1]], "nearest_image_Å": 14.4, "means_over_directions_in_r²SCAN": {"optical_permittivity": 4.31, "static_permittivity": 10.5, "mean_longitudinal_optical_phonon_meV": 70}, "masses_of_one_band_and_valley_in_HSE06": {"electron": {"density_of_states": 0.22, "harmonic_mean": 0.22}, "hole": {"density_of_states": 5.0, "harmonic_mean": 4.4}}}, "notes_on_the_results": {"notes_with_values_in_HSE06_unless_they_name_another_method": ["This N_O–v_O(+2) lies 0.07 eV above the lowest that was found at that charge, and so is metastable. The level between the two charges' lowest states is at 0.93 eV from the valence band's edge.", "N_O–v_O(+2) is never the lowest charge (a negative U), by at least 0.04 eV: +4 and +1 are equal at 0.97 eV from the valence band's edge."]}, "run_times": ["HSE06 relaxation and search for lower electronic states in our DFT code, 4 runs (159 atoms): 23 to 39 s each on one H100.", "HSE06 in our DFT code: both charges' relaxations, the points of both curves, and the searches for lower electronic states (159 atoms): 240 s on one H100.", "HSE06 relaxation of the perfect supercell, and band edges in the primitive cell, in our DFT code (160 atoms): 18 s on one H200.", "HSE06 electron–phonon couplings with the band edges in our DFT code (159 atoms): 223 s on one H100.", "DD-r²SCAN in our DFT code: both charges' relaxations, the points of both curves, and the searches for lower electronic states (159 atoms): 294 s on one H100.", "DD-r²SCAN relaxation of the perfect supercell, and band edges in the primitive cell, in our DFT code (160 atoms): 17 s on one H100.", "HISS in our DFT code: both charges' relaxations, the points of both curves, and the searches for lower electronic states (159 atoms): 308 s on one H100.", "HISS relaxation of the perfect supercell, and band edges in the primitive cell, in our DFT code (160 atoms): 38 s on one H200.", "r²SCAN in our DFT code: both charges' relaxations, the points of both curves, and the searches for lower electronic states (159 atoms): 919 s on 32 vCPUs (Intel Xeon 6975P-C).", "r²SCAN relaxation of the perfect supercell, and band edges in the primitive cell, in our DFT code (160 atoms): 28 s on 32 vCPUs (AMD EPYC)."]}